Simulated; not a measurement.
{"formula": "CuCrO2", "space_group": "R-3m", "property": "infrared spectrum", "method": {"name": "r²SCAN+U (U = 1 eV on Cr), from the harmonic vibrations at Γ and the Born charges, with those charges from Berry phases, and with the electronic permittivity in HSE06", "program": "dft", "known_error": "In our tests of r²SCAN on 200 measured infrared and Raman lines of 41 crystals, half of the frequencies were within 1.6% and nine in ten within 7%, soft ones worst, but no intensity was compared with a measurement; none of those tests was on a magnet."}, "notes": ["By symmetry, the optical modes are A1g + Eg, seen in Raman spectra alone; and 2A2u + 2Eu, seen in infrared spectra alone.", "The magnetic order has less symmetry than the atoms, and the modes are averaged over its domains, so any splitting that it causes is left out.", "The lines are at their harmonic, transverse frequencies. Stability away from Γ wasn't calculated. Intensities are areas, averaged over directions and for a mole of the formula as it's written. A relative one has the largest as 100, and is null where symmetry forbids the line. Brackets give the direction of the field that is absorbed. Only the main shares of the kinetic energy are given. A line with no motion named may still stretch bonds.", "The remaining notes are on the crystal's structure and ground state.", "In our tests on oxides, the gap in r²SCAN with a U missed measured ones by 0.5 eV on average, and was about as often too wide as too narrow.", "r²SCAN+U can choose the wrong magnetic order, or give one to a crystal that really has none."], "caution": "Some of these results are doubtful; see the notes after them.", "structure": {"cell": {"a": 2.972, "c": 17.095}, "sites": [["Cu", "3a", 0, 0, 0], ["Cr", "3b", 0, 0, 0.5], ["O", "6c", 0, 0, 0.1074]], "relaxed_in": "r²SCAN+U (U = 1 eV on Cr)", "starting_structure": "a measured one from the Crystallography Open Database"}, "values": {"infrared_active_lines": 4, "strongest_line_cm-1": 505, "its_intensity_km_per_mol": 1612, "total_intensity_km_per_mol": 2108, "highest_polar_longitudinal_frequency_cm-1": 771, "lines": [{"frequency_cm-1": 145, "symmetry": "Eu (⊥ c)", "relative_intensity": 0, "raman_active": false, "kinetic_energy": "Cu 56%, Cr 33%"}, {"frequency_cm-1": 380, "symmetry": "A2u (∥ c)", "relative_intensity": 0, "raman_active": false, "kinetic_energy": "Cr 53%, Cu 47%"}, {"frequency_cm-1": 457, "symmetry": "Eg", "relative_intensity": null, "raman_active": true, "kinetic_energy": "O 100%"}, {"frequency_cm-1": 505, "symmetry": "Eu (⊥ c)", "relative_intensity": 100, "raman_active": false, "kinetic_energy": "O 68%, Cr 32%"}, {"frequency_cm-1": 690, "symmetry": "A2u (∥ c)", "relative_intensity": 31, "raman_active": false, "kinetic_energy": "O 78%", "motion": "stretches Cu–O"}, {"frequency_cm-1": 703, "symmetry": "A1g", "relative_intensity": null, "raman_active": true, "kinetic_energy": "O 100%", "motion": "stretches Cu–O"}]}, "ground_state": {"method": "r²SCAN+U", "program": "dft", "energy_above_hull_meV_per_atom": 0, "magnetic_order": "antiferromagnetic"}, "notes_on_the_results": {"notes": ["The field's k-mesh was a little too coarse. So HSE06's response is corrected by half of the change that PBEsol+U shows from that mesh to a converged one, since HSE06's electronic permittivity changed by about that share in our tests. Uncorrected, the mean electronic permittivity is 5.54. In our tests HSE06's electronic permittivity was 5% below the measured one in MnO, and 7 to 25% below PBEsol+U's in four oxides.", "The Born charges, as means over directions and each element's atoms, are 0.87 for Cu, 3.14 for Cr and −2.01 for O.", "The remaining notes are on the crystal's structure and ground state.", "In its magnetic order, a distortion strains the crystal by up to 0.7%, which is averaged out in the structure that is given."]}, "run_times": {"this_property": ["r²SCAN+U finite-difference Γ-point phonons with their ground state (8 atoms, 168 k-points, spin-polarised): 4.8 min on 16 vCPUs (AMD EPYC).", "r²SCAN+U single point with Berry-phase polarisation, 5 runs (8 atoms, 300 k-points, spin-polarised): 46 s to 1.8 min each on 4 vCPUs (AMD EPYC), summing to 7.5 min.", "r²SCAN+U single point with Berry-phase polarisation, 4 runs (8 atoms, 300 k-points, spin-polarised): 31 to 43 s each on 16 vCPUs (AMD EPYC), summing to 2.4 min.", "HSE06 single point (8 atoms, 50 k-points, spin-polarised): 10 s on 16 vCPUs (AMD EPYC).", "HSE06 DFPT permittivity and Born charges with their ground state (8 atoms, 50 k-points, spin-polarised): 7.4 min on 16 vCPUs (AMD EPYC).", "PBEsol+U single point, 2 runs (8 atoms, spin-polarised): 3 s (100 k-points) and 13 s (420 k-points) on 4 vCPUs (AMD EPYC).", "PBEsol+U single point with band energies (8 atoms, 420 k-points, bands at 210 k-points, spin-polarised): 8 s on 16 vCPUs (AMD EPYC).", "PBEsol+U single point with band energies, 2 runs (8 atoms, 420 k-points, spin-polarised): 10 s (bands at 11 k-points) and 14 s (bands at 42 k-points) on 4 vCPUs (AMD EPYC).", "PBEsol+U DFPT permittivity and Born charges with their ground state (8 atoms, 50 k-points, spin-polarised): 56 s on 4 vCPUs (AMD EPYC).", "PBEsol+U DFPT permittivity and Born charges with their ground state (8 atoms, 168 k-points, 448-point k-mesh for the field's response in a reduced basis, spin-polarised): 2.6 min on 16 vCPUs (AMD EPYC).", "Together these used 5.3 vCPU-hours."]}}